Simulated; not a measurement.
{"formula": "SrGd2F8", "space_group": "C2/m", "property": "effective masses", "method": {"name": "r²SCAN without spin–orbit coupling or phonons, as the bare bands' conductivity masses, averaged over each edge's carriers at 300 K", "program": "The DFT code and BoltzTraP2 26.3.1"}, "notes": ["A carrier's mass is the harmonic mean over directions.", "The distance to the next band is the least at one k-point, among the states within 0.1 eV of the edge.", "Spin–orbit coupling on its heavy atoms can change the masses markedly.", "The moments are held in their order, which a real crystal may have lost at 300 K. Another order, even of nearly the same energy, can halve or double a heavy mass.", "Values are capped at 50 mₑ. A heavier mass is only rough, and the interpolation's noise can make it far too light.", "Coordinates of k are in the reciprocal axes of the conventional cell.", "The remaining notes are on the crystal's structure and ground state.", "The gap of a halide in r²SCAN is typically 25 to 35% too narrow, by our tests.", "r²SCAN can choose the wrong magnetic order, or give one to a crystal that really has none."], "caution": "Some of these results are doubtful; see the notes after them.", "structure": {"cell": {"a": 6.989, "b": 10.38, "c": 4.256, "beta": 102.39}, "sites": [["Sr", "2a", 0, 0, 0], ["Gd", "4h", 0, 0.3217, 0.5], ["F", "4g", 0, 0.2433, 0], ["F", "4i", 0.3752, 0, 0.201], ["F", "8j", 0.1885, 0.1343, 0.5729]], "relaxed_in": "r²SCAN", "starting_structure": "a calculated one, made by putting other elements into a structure from the Materials Project or the Crystallography Open Database and relaxing it with the learned potential PET-OMat"}, "values": {"electron_mass_mₑ": "over 50", "electron_masses_by_direction_mₑ": {"along c": "over 50", "normal to the bc plane": "over 50", "along b": "over 50"}, "electron_density_of_states_mass_mₑ": "over 50", "conduction_bottom_at": "zone-boundary point k = (0, 1, 0.5)", "distance_to_the_next_conduction_band_of_its_spin_eV": 0.0, "hole_mass_mₑ": 5.9, "hole_masses_by_direction_mₑ": {"at 9° from a": 3.4, "along b": 5.5, "at 9° from the normal to the ab plane": 29}, "hole_density_of_states_mass_mₑ": 6.6, "effective_density_of_valence_states_at_300_K_per_cm3": 4.3e+20, "valence_top_at": "zone-boundary point k = (0, 1, 0)", "distance_to_the_next_valence_band_of_its_spin_eV": 0.09}, "ground_state": {"method": "r²SCAN", "program": "dft", "energy_above_hull_meV_per_atom": 26, "magnetic_order": "antiferromagnetic", "kind_of_order_is_decided_in_this_method": false}, "notes_on_the_results": {"notes": ["The conduction band comes within 0.02 eV of its bottom at the zone-boundary point k = (0, 1, 0) too.", "Electrons, whose edge lies at the zone-boundary point k = (0, 1, 0.5): 310 mₑ along c, 4700 normal to the bc plane and 5600 along b, with a harmonic mean of 840. Their band comes within 0.02 eV of that edge at the zone-boundary point k = (0, 1, 0), where the gap counts as direct. Their density-of-states mass, with all bands and valleys, is 95 mₑ. At the edge's own wavevector, the next band of its spin lies 0.02 eV higher. Among the states within 0.1 eV of the edge, that vertical distance falls to zero.", "HSE06 puts the conduction bottom at Γ, so the electrons' masses may differ from these.", "The conduction bottom is probably gadolinium's empty 4f level, as it chiefly was in 161 of the 162 similar crystals with such heavy electrons whose edges we analysed. The electrons' masses then depend strongly on where that level falls, and in one repeat a second code's was nearly three times as heavy.", "The remaining notes are on the crystal's structure and ground state.", "The magnetic order is undecided, since the lowest states are too close to rank with confidence.", "The gap depends on the order: in r²SCAN and on the same k-points, another state, with a net moment of 14.0 μB per formula unit, has a gap that is 0.11 eV narrower."], "on_the_method": {"known_error": "We have no test on magnets or on bands as narrow as its electrons' and holes', whose masses depend strongly on the functional, and whose real carriers often hop as small polarons."}}, "run_times": {"this_property": ["r²SCAN single point with band energies, 5 runs (11 atoms, 270 k-points, spin-polarised): from 23 s (bands at 1 k-point) to 2.0 min (bands at 320 k-points) on 16 vCPUs (Intel Xeon), summing to 5.3 min.", "BoltzTraP2, band interpolation and Boltzmann transport (11 atoms, 24 bands, 366 irreducible k-points): 14 s on 4 vCPUs (AMD EPYC).", "Together these used 86 vCPU-minutes."]}}